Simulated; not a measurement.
{"formula": "BaBiBS4", "space_group": "C2/m", "property": "spin–orbit splittings at the band edges", "method": {"name": "r²SCAN with spin–orbit coupling", "program": "dft", "known_error": "In our tests on 11 semiconductors with no atom heavier than tellurium, r²SCAN's split-off energies were typically 5% under the measured ones (in Carrier and Wei, arXiv:cond-mat/0403409), while its gaps are usually too narrow, and its spin splittings have had only one test against measurement (Sakano et al., arXiv:1205.3005)."}, "notes": ["The bands, and so the gap, were made self-consistent with spin–orbit coupling, with no atom moved.", "The crystal has an inversion, which with time reversal keeps every level twofold, so no band's spins are split.", "Coordinates of k are in the reciprocal axes of the conventional cell.", "The remaining notes are on the crystal's structure and ground state.", "Without spin–orbit coupling, the gap in r²SCAN of a compound of Pb, Bi or Po can be far wider than the real one, as it is in PbTe and Bi₂Te₃.", "With spin–orbit coupling a gap in r²SCAN is usually too narrow, so it needn't be nearer the real one than the gap without."], "structure": {"cell": {"a": 15.172, "b": 6.268, "c": 7.675, "beta": 101.29}, "sites": [["Ba", "4i", 0.1806, 0, 0.1902], ["Bi", "4i", 0.4516, 0, 0.2419], ["B", "4i", 0.1041, 0, 0.6558], ["S", "4i", 0.0348, 0, 0.8199], ["S", "4i", 0.3397, 0, 0.9545], ["S", "8j", 0.1395, 0.2478, 0.5707]], "relaxed_in": "r²SCAN", "starting_structure": "a measured one from the Crystallography Open Database"}, "values": {"r²SCAN_gap_without_the_coupling_eV": 2.34, "r²SCAN_gap_with_the_coupling_eV": 2.02, "valence_top_at": "zone-boundary point k = (1, 0, 0)", "conduction_bottom_at": "near k = (0.01, 0.49, −0.5)", "valence_spin_splitting_meV": 0, "valence_spin_splitting_coefficient_α_eV_Å": 0, "conduction_spin_splitting_meV": 0, "conduction_spin_splitting_coefficient_α_eV_Å": 0}, "measured": ["Measured: band gap 2.34 eV (experimental value quoted from Geng et al.)."], "ground_state": {"method": "r²SCAN", "program": "dft", "energy_above_hull_meV_per_atom": 0, "magnetic_order": "none"}, "notes_on_the_results": {"notes": ["Without the coupling, neither edge is a threefold level that lies clear of the other bands, so no split-off energy is given."]}, "run_times": {"this_property": ["r²SCAN+SOC single point with band energies (14 atoms, 30 k-points, with a search for the band edges): 3.0 min on 16 vCPUs (AMD EPYC)."]}}